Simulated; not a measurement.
{"material": "amorphous Ti₀.₆Ca₀.₄O₁.₁₆N₀.₂₉ on GaN", "family": "amorphous insulators on GaN and silicon carbide", "design": {"channel": "GaN", "host": "Ti", "guest": "Ca", "share": 0.4, "nitrogen": 0.2}, "what": "one periodic stack of amorphous Ti₀.₆Ca₀.₄O₁.₁₆N₀.₂₉ and GaN(0001), with two interfaces", "formula": "Ca19Ga120Ti28H18N136O60", "method": "Quenched from the melt with the learned potential PET-MAD, and partly relaxed in r²SCAN with the channel's inner planes held. The barriers use this stack's line-up, HSE06 edges for the channel, and dielectric-dependent PBE0 edges for the vibrating glass. The channel is two mirrored halves, whose backs are capped with hydrogen and face each other across a gap.", "check_against_measurements": {"summary": "Barriers for holes were compared with 18 photoemission values from three groups, mostly of simple oxides on GaN. A change of insulator within one group's values was 0.63 eV off, against 1.03 eV for predicting no change, but among the metal oxides alone it was hardly better than predicting no change. Barriers for electrons failed the same check (1.6 eV off, no better than no change), and oxynitrides, the interface's own dipole and the other properties are unchecked.", "properties": {"barrier for holes": {"bar": "missed, with an error in a change of 0.63 eV, where 0.5 was allowed and predicting no change gives 1.03", "least_change_taken_as_resolved": "0.65 eV"}}, "failed": {"barrier for electrons": "an error in a change of 1.63 eV, against a bar of 0.50 and 1.60 for predicting no change"}}, "known_limit": "Against 12 measured cases on GaN and SiC, ten of this method's conduction edges were within about 0.8 eV, as often high as low. MgO's was about 3 eV too low, and that of an oxide of Al and Ti 1.5 eV too high. So a change in the barrier for electrons between insulators was no better than predicting none.", "caveats": ["By our own rule, a cell is partly crystallised if its cations' strongest Bragg peak is over half a perfect crystal's. Glassy ones have 0.15 to 0.4 of it, and some lie between.", "The hybrid's gaps of these glasses can miss those of real films by about 2 eV either way. Silica's is 9.9 eV against a measured 8.9 (Afanas'ev and Stesmans, 2000), and MgO's barriers on GaN are 2.3 eV for holes and 0.1 for electrons, against a measured 1.2 and 2.8 (Supardan and colleagues, 2019)."], "against_photoemission": "This very pair wasn't compared. In the check's TiO₂ on GaN, the insulator's conduction edge over the channel's valence edge is 0.53 eV above one group's measured value, and the barrier for holes is 0.34 eV above one group's measured value. Nitrogen moves the valence edge, and this design may miss by another amount.", "quench_ps": 13.8, "partly_crystallised": false, "strongest_bragg_peak_of_the_cations": 0.206, "barriers_ev": {"electrons": 1.511, "holes": -0.568}, "r2scan_gap_at_one_k_point_ev": 1.64, "largest_force_left_ev_angstrom": 0.118, "structure_from_learned_potential": {"lattice_angstrom": [[9.567, 5.524, 0.0], [-9.567, 5.524, 0.0], [0.0, 0.0, 47.114]], "sites_fractional": [["Ga", 0.0022, 0.5035, 0.5936], ["Ga", 0.1689, 0.8409, 0.5903], ["Ga", 0.0047, 0.0054, 0.597], ["Ga", 0.1675, 0.3355, 0.5962], ["Ga", 0.3378, 0.6774, 0.5985], ["Ga", 0.3357, 0.1704, 0.5939], ["Ga", 0.5007, 0.5026, 0.5888], ["Ga", 0.6673, 0.84, 0.5983], ["Ga", 0.5025, 0.0072, 0.5956], ["Ga", 0.6708, 0.3363, 0.5943], ["Ga", 0.8383, 0.6726, 0.595], ["Ga", 0.8314, 0.1673, 0.5975], ["N", 0.1714, 0.6707, 0.5811], ["N", 0.3385, 0.0068, 0.5806], ["N", 0.1683, 0.1714, 0.5813], ["N", 0.3342, 0.5069, 0.5834], ["N", 0.5026, 0.8383, 0.5826], ["N", 0.5037, 0.338, 0.581], ["N", 0.6681, 0.6724, 0.5834], ["N", 0.8349, 0.0011, 0.5834], ["N", 0.6689, 0.1697, 0.5812], ["N", 0.8359, 0.5057, 0.5815], ["N", 0.9992, 0.8386, 0.5804], ["N", 0.0007, 0.3344, 0.5825], ["Ga", 0.1678, 0.6666, 0.5399], ["Ga", 0.3353, 0.0014, 0.5395], ["Ga", 0.166, 0.1666, 0.5403], ["Ga", 0.3312, 0.5009, 0.5403], ["Ga", 0.5004, 0.834, 0.5411], ["Ga", 0.5005, 0.3324, 0.5392], ["Ga", 0.6687, 0.6698, 0.5401], ["Ga", 0.8337, 0.0003, 0.5415], ["Ga", 0.6673, 0.1664, 0.5403], ["Ga", 0.8337, 0.5007, 0.5401], ["Ga", 0.9994, 0.8347, 0.5396], ["Ga", 0.9993, 0.3322, 0.5407], ["N", 0.0, 0.5, 0.5268], ["N", 0.1667, 0.8333, 0.5268], ["N", 0.0, 0.0, 0.5268], ["N", 0.1667, 0.3333, 0.5268], ["N", 0.3333, 0.6667, 0.5268], ["N", 0.3333, 0.1667, 0.5268], ["N", 0.5, 0.5, 0.5268], ["N", 0.6667, 0.8333, 0.5268], ["N", 0.5, 0.0, 0.5268], ["N", 0.6667, 0.3333, 0.5268], ["N", 0.8333, 0.6667, 0.5268], ["N", 0.8333, 0.1667, 0.5268], ["Ga", 0.0, 0.5, 0.4853], ["Ga", 0.1667, 0.8333, 0.4853], ["Ga", 0.0, 0.0, 0.4853], ["Ga", 0.1667, 0.3333, 0.4853], ["Ga", 0.3333, 0.6667, 0.4853], ["Ga", 0.3333, 0.1667, 0.4853], ["Ga", 0.5, 0.5, 0.4853], ["Ga", 0.6667, 0.8333, 0.4853], ["Ga", 0.5, 0.0, 0.4853], ["Ga", 0.6667, 0.3333, 0.4853], ["Ga", 0.8333, 0.6667, 0.4853], ["Ga", 0.8333, 0.1667, 0.4853], ["N", 0.1667, 0.6667, 0.4717], ["N", 0.3333, 1.0, 0.4717], ["N", 0.1667, 0.1667, 0.4717], ["N", 0.3333, 0.5, 0.4717], ["N", 0.5, 0.8333, 0.4717], ["N", 0.5, 0.3333, 0.4717], ["N", 0.6667, 0.6667, 0.4717], ["N", 0.8333, 1.0, 0.4717], ["N", 0.6667, 0.1667, 0.4717], ["N", 0.8333, 0.5, 0.4717], ["N", 0.0, 0.8333, 0.4717], ["N", 1.0, 0.3333, 0.4717], ["Ga", 0.1667, 0.6667, 0.4302], ["Ga", 0.3333, 1.0, 0.4302], ["Ga", 0.1667, 0.1667, 0.4302], ["Ga", 0.3333, 0.5, 0.4302], ["Ga", 0.5, 0.8333, 0.4302], ["Ga", 0.5, 0.3333, 0.4302], ["Ga", 0.6667, 0.6667, 0.4302], ["Ga", 0.8333, 1.0, 0.4302], ["Ga", 0.6667, 0.1667, 0.4302], ["Ga", 0.8333, 0.5, 0.4302], ["Ga", 0.0, 0.8333, 0.4302], ["Ga", 1.0, 0.3333, 0.4302], ["N", 0.0, 0.5, 0.4166], ["N", 0.1667, 0.8333, 0.4166], ["N", 0.0, 0.0, 0.4166], ["N", 0.1667, 0.3333, 0.4166], ["N", 0.3333, 0.6667, 0.4166], ["N", 0.3333, 0.1667, 0.4166], ["N", 0.5, 0.5, 0.4166], ["N", 0.6667, 0.8333, 0.4166], ["N", 0.5, 0.0, 0.4166], ["N", 0.6667, 0.3333, 0.4166], ["N", 0.8333, 0.6667, 0.4166], ["N", 0.8333, 0.1667, 0.4166], ["Ga", 0.0, 0.5, 0.375], ["Ga", 0.1667, 0.8333, 0.375], ["Ga", 0.0, 0.0, 0.375], ["Ga", 0.1667, 0.3333, 0.375], ["Ga", 0.3333, 0.6667, 0.375], ["Ga", 0.3333, 0.1667, 0.375], ["Ga", 0.5, 0.5, 0.375], ["Ga", 0.6667, 0.8333, 0.375], ["Ga", 0.5, 0.0, 0.375], ["Ga", 0.6667, 0.3333, 0.375], ["Ga", 0.8333, 0.6667, 0.375], ["Ga", 0.8333, 0.1667, 0.375], ["N", 0.1667, 0.6667, 0.3614], ["N", 0.3333, 1.0, 0.3614], ["N", 0.1667, 0.1667, 0.3614], ["N", 0.3333, 0.5, 0.3614], ["N", 0.5, 0.8333, 0.3614], ["N", 0.5, 0.3333, 0.3614], ["N", 0.6667, 0.6667, 0.3614], ["N", 0.8333, 1.0, 0.3614], ["N", 0.6667, 0.1667, 0.3614], ["N", 0.8333, 0.5, 0.3614], ["N", 0.0, 0.8333, 0.3614], ["N", 1.0, 0.3333, 0.3614], ["H", 0.3333, 1.0, 0.3398], ["H", 0.1667, 0.1667, 0.3398], ["H", 0.3333, 0.5, 0.3398], ["H", 0.5, 0.8333, 0.3398], ["H", 0.6667, 0.6667, 0.3398], ["H", 0.6667, 0.1667, 0.3398], ["H", 0.8333, 0.5, 0.3398], ["H", 0.0, 0.8333, 0.3398], ["H", 1.0, 0.3333, 0.3398], ["Ga", 0.0003, 0.4959, 0.0003], ["Ga", 0.1658, 0.8334, 0.002], ["Ga", 0.9983, 0.9981, 0.0018], ["Ga", 0.1642, 0.3318, 0.9968], ["Ga", 0.3333, 0.6694, 0.9984], ["Ga", 0.3276, 0.1649, 0.9991], ["Ga", 0.4989, 0.5063, 0.9978], ["Ga", 0.6679, 0.8351, 0.9992], ["Ga", 0.4997, 0.0015, 0.9992], ["Ga", 0.6668, 0.334, 0.0087], ["Ga", 0.8319, 0.6675, 0.9972], ["Ga", 0.8316, 0.1679, 0.0025], ["N", 0.1662, 0.664, 0.0137], ["N", 0.3336, 0.0014, 0.0136], ["N", 0.1633, 0.1677, 0.0139], ["N", 0.3292, 0.4989, 0.0119], ["N", 0.5005, 0.8352, 0.0132], ["N", 0.499, 0.337, 0.0123], ["N", 0.6676, 0.6668, 0.0132], ["N", 0.8322, 0.0009, 0.0141], ["N", 0.663, 0.1655, 0.0157], ["N", 0.835, 0.5025, 0.0134], ["N", 0.997, 0.8308, 0.0142], ["N", 0.0013, 0.3331, 0.014], ["Ga", 0.1676, 0.6663, 0.0551], ["Ga", 0.3339, 0.0005, 0.0549], ["Ga", 0.166, 0.1674, 0.0549], ["Ga", 0.3321, 0.4996, 0.054], ["Ga", 0.5001, 0.8332, 0.0546], ["Ga", 0.4973, 0.3341, 0.0554], ["Ga", 0.667, 0.6667, 0.0544], ["Ga", 0.833, 0.9993, 0.0554], ["Ga", 0.6658, 0.1643, 0.0568], ["Ga", 0.8362, 0.5033, 0.0558], ["Ga", 0.9994, 0.8328, 0.0553], ["Ga", 0.0016, 0.3337, 0.0551], ["N", 0.0, 0.5, 0.0687], ["N", 0.1667, 0.8333, 0.0687], ["N", 0.0, 0.0, 0.0687], ["N", 0.1667, 0.3333, 0.0687], ["N", 0.3333, 0.6667, 0.0687], ["N", 0.3333, 0.1667, 0.0687], ["N", 0.5, 0.5, 0.0687], ["N", 0.6667, 0.8333, 0.0687], ["N", 0.5, 0.0, 0.0687], ["N", 0.6667, 0.3333, 0.0687], ["N", 0.8333, 0.6667, 0.0687], ["N", 0.8333, 0.1667, 0.0687], ["Ga", 0.0, 0.5, 0.1102], ["Ga", 0.1667, 0.8333, 0.1102], ["Ga", 0.0, 0.0, 0.1102], ["Ga", 0.1667, 0.3333, 0.1102], ["Ga", 0.3333, 0.6667, 0.1102], ["Ga", 0.3333, 0.1667, 0.1102], ["Ga", 0.5, 0.5, 0.1102], ["Ga", 0.6667, 0.8333, 0.1102], ["Ga", 0.5, 0.0, 0.1102], ["Ga", 0.6667, 0.3333, 0.1102], ["Ga", 0.8333, 0.6667, 0.1102], ["Ga", 0.8333, 0.1667, 0.1102], ["N", 0.1667, 0.6667, 0.1238], ["N", 0.3333, 1.0, 0.1238], ["N", 0.1667, 0.1667, 0.1238], ["N", 0.3333, 0.5, 0.1238], ["N", 0.5, 0.8333, 0.1238], ["N", 0.5, 0.3333, 0.1238], ["N", 0.6667, 0.6667, 0.1238], ["N", 0.8333, 1.0, 0.1238], ["N", 0.6667, 0.1667, 0.1238], ["N", 0.8333, 0.5, 0.1238], ["N", 0.0, 0.8333, 0.1238], ["N", 1.0, 0.3333, 0.1238], ["Ga", 0.1667, 0.6667, 0.1654], ["Ga", 0.3333, 1.0, 0.1654], ["Ga", 0.1667, 0.1667, 0.1654], ["Ga", 0.3333, 0.5, 0.1654], ["Ga", 0.5, 0.8333, 0.1654], ["Ga", 0.5, 0.3333, 0.1654], ["Ga", 0.6667, 0.6667, 0.1654], ["Ga", 0.8333, 1.0, 0.1654], ["Ga", 0.6667, 0.1667, 0.1654], ["Ga", 0.8333, 0.5, 0.1654], ["Ga", 0.0, 0.8333, 0.1654], ["Ga", 1.0, 0.3333, 0.1654], ["N", 0.0, 0.5, 0.179], ["N", 0.1667, 0.8333, 0.179], ["N", 0.0, 0.0, 0.179], ["N", 0.1667, 0.3333, 0.179], ["N", 0.3333, 0.6667, 0.179], ["N", 0.3333, 0.1667, 0.179], ["N", 0.5, 0.5, 0.179], ["N", 0.6667, 0.8333, 0.179], ["N", 0.5, 0.0, 0.179], ["N", 0.6667, 0.3333, 0.179], ["N", 0.8333, 0.6667, 0.179], ["N", 0.8333, 0.1667, 0.179], ["Ga", 0.0, 0.5, 0.2205], ["Ga", 0.1667, 0.8333, 0.2205], ["Ga", 0.0, 0.0, 0.2205], ["Ga", 0.1667, 0.3333, 0.2205], ["Ga", 0.3333, 0.6667, 0.2205], ["Ga", 0.3333, 0.1667, 0.2205], ["Ga", 0.5, 0.5, 0.2205], ["Ga", 0.6667, 0.8333, 0.2205], ["Ga", 0.5, 0.0, 0.2205], ["Ga", 0.6667, 0.3333, 0.2205], ["Ga", 0.8333, 0.6667, 0.2205], ["Ga", 0.8333, 0.1667, 0.2205], ["N", 0.1667, 0.6667, 0.2341], ["N", 0.3333, 1.0, 0.2341], ["N", 0.1667, 0.1667, 0.2341], ["N", 0.3333, 0.5, 0.2341], ["N", 0.5, 0.8333, 0.2341], ["N", 0.5, 0.3333, 0.2341], ["N", 0.6667, 0.6667, 0.2341], ["N", 0.8333, 1.0, 0.2341], ["N", 0.6667, 0.1667, 0.2341], ["N", 0.8333, 0.5, 0.2341], ["N", 0.0, 0.8333, 0.2341], ["N", 1.0, 0.3333, 0.2341], ["H", 0.3333, 1.0, 0.2557], ["H", 0.1667, 0.1667, 0.2557], ["H", 0.3333, 0.5, 0.2557], ["H", 0.5, 0.8333, 0.2557], ["H", 0.6667, 0.6667, 0.2557], ["H", 0.6667, 0.1667, 0.2557], ["H", 0.8333, 0.5, 0.2557], ["H", 0.0, 0.8333, 0.2557], ["H", 1.0, 0.3333, 0.2557], ["O", 0.5551, 0.8904, 0.9144], ["O", 0.8667, 0.1145, 0.9201], ["O", 0.5237, 0.4731, 0.6735], ["Ti", 0.6035, 0.9431, 0.8225], ["Ca", 0.8158, 0.2095, 0.8791], ["Ti", 0.134, 0.0406, 0.7897], ["O", 0.7935, 0.5034, 0.715], ["O", 0.2711, 0.2995, 0.861], ["Ti", 0.2749, 0.8308, 0.7616], ["O", 0.58, 0.5773, 0.777], ["N", 0.0581, 0.3843, 0.8079], ["O", 0.9698, 0.4855, 0.7576], ["Ca", 0.3803, 0.3664, 0.7649], ["Ca", 0.3008, 0.966, 0.8325], ["N", 0.5862, 0.4529, 0.8332], ["O", 0.8586, 0.5983, 0.8044], ["O", 0.0242, 0.5243, 0.6328], ["Ti", 0.7366, 0.4269, 0.8228], ["Ti", 0.6154, 0.1248, 0.7769], ["N", 0.3126, 0.1772, 0.9603], ["O", 0.4721, 0.3535, 0.9039], ["Ti", 0.8368, 0.8327, 0.9425], ["O", 0.1592, 0.8067, 0.9634], ["N", 0.6998, 0.1723, 0.7379], ["Ca", 0.139, 0.97, 0.7132], ["O", 0.8186, 0.1638, 0.6359], ["O", 0.8097, 0.8159, 0.9052], ["Ca", 0.5238, 0.2345, 0.9386], ["Ca", 0.8372, 0.9986, 0.6699], ["Ca", 0.3865, 0.5722, 0.6775], ["O", 0.5101, 0.0206, 0.6351], ["O", 0.7007, 0.9153, 0.7315], ["O", 0.8043, 0.328, 0.6813], ["Ti", 0.013, 0.6587, 0.9458], ["N", 0.1308, 0.3066, 0.9557], ["O", 0.8098, 0.1956, 0.965], ["Ti", 0.1529, 0.1469, 0.9447], ["Ti", 0.1612, 0.6923, 0.6464], ["Ca", 0.9887, 0.3355, 0.66], ["N", 0.5413, 0.2268, 0.6858], ["O", 0.0164, 0.3858, 0.906], ["N", 0.8513, 0.6757, 0.9564], ["Ti", 0.9266, 0.1928, 0.8134], ["Ti", 0.9969, 0.8347, 0.6532], ["Ca", 0.6576, 0.5746, 0.8831], ["N", 0.5452, 0.7771, 0.806], ["O", 0.9906, 0.2024, 0.8501], ["N", 0.7442, 0.0929, 0.7962], ["O", 0.9916, 0.4869, 0.9603], ["Ti", 0.1982, 0.1825, 0.6504], ["N", 0.3398, 0.7088, 0.6389], ["N", 0.6841, 0.8421, 0.9589], ["O", 0.1571, 0.8391, 0.6294], ["Ti", 0.6823, 0.0554, 0.9357], ["Ti", 0.6493, 0.1951, 0.6588], ["O", 0.0483, 0.9299, 0.8294], ["O", 0.4997, 0.5445, 0.9596], ["Ti", 0.5439, 0.6004, 0.8157], ["O", 0.2607, 0.6541, 0.7729], ["O", 0.4862, 0.0041, 0.8075], ["O", 0.1966, 0.9014, 0.7868], ["O", 0.341, 0.1882, 0.6323], ["Ti", 0.1815, 0.3785, 0.8391], ["Ti", 0.9807, 0.7384, 0.8304], ["O", 0.1049, 0.0546, 0.752], ["Ca", 0.5209, 0.739, 0.7584], ["Ti", 0.3413, 0.1904, 0.8897], ["Ti", 0.9705, 0.2996, 0.9399], ["Ca", 0.0268, 0.5769, 0.7135], ["O", 0.135, 0.7255, 0.8375], ["O", 0.5219, 0.0306, 0.9605], ["O", 0.8811, 0.6627, 0.8611], ["O", 0.9397, 0.8654, 0.686], ["O", 0.0777, 0.7255, 0.6759], ["O", 0.4066, 0.1694, 0.8543], ["Ti", 0.3952, 0.3034, 0.8317], ["Ti", 0.4432, 0.3319, 0.6986], ["O", 0.1573, 0.4674, 0.6931], ["Ti", 0.5089, 0.6967, 0.9421], ["O", 0.6739, 0.3347, 0.6326], ["O", 0.1756, 0.3287, 0.6358], ["O", 0.4754, 0.6362, 0.9046], ["O", 0.6451, 0.8396, 0.6382], ["Ca", 0.0231, 0.5572, 0.8739], ["O", 0.4458, 0.8402, 0.8558], ["N", 0.3021, 0.1889, 0.8003], ["O", 0.1705, 0.7972, 0.7314], ["O", 0.6649, 0.3088, 0.791], ["O", 0.1219, 0.3346, 0.7497], ["O", 0.5941, 0.6914, 0.8548], ["O", 0.9962, 0.9861, 0.9613], ["O", 0.9937, 0.0988, 0.7953], ["Ca", 0.9456, 0.9933, 0.873], ["O", 0.6487, 0.0369, 0.6798], ["O", 0.8143, 0.3739, 0.85], ["O", 0.9866, 0.1815, 0.6996], ["N", 0.352, 0.4684, 0.816], ["O", 0.0879, 0.6961, 0.9121], ["O", 0.7162, 0.9747, 0.859], ["Ca", 0.3049, 0.6743, 0.8234], ["O", 0.2077, 0.5161, 0.8616], ["Ti", 0.5142, 0.8721, 0.656], ["Ca", 0.9073, 0.0991, 0.7485], ["Ca", 0.7435, 0.5166, 0.7613], ["Ti", 0.103, 0.4668, 0.7719], ["O", 0.4679, 0.7958, 0.6919], ["Ca", 0.742, 0.5097, 0.6662], ["Ti", 0.6808, 0.3054, 0.7146], ["O", 0.1569, 0.1428, 0.9053], ["O", 0.3634, 0.4368, 0.7195], ["Ti", 0.5632, 0.8125, 0.8773], ["O", 0.3586, 0.6975, 0.9588], ["O", 0.5368, 0.337, 0.7344], ["O", 0.6733, 0.1846, 0.9153], ["Ca", 0.264, 0.4294, 0.9033], ["Ca", 0.3324, 0.8711, 0.9298], ["N", 0.4643, 0.9383, 0.7509], ["Ti", 0.5959, 0.9871, 0.7202], ["Ti", 0.1607, 0.3215, 0.7111], ["O", 0.3655, 0.0657, 0.9082], ["N", 0.245, 0.207, 0.6894], ["O", 0.8471, 0.6922, 0.6343], ["N", 0.0307, 0.0108, 0.6373]]}, "structure_after_r2scan": {"lattice_angstrom": [[9.567, 5.524, 0.0], [-9.567, 5.524, 0.0], [0.0, 0.0, 47.114]], "sites_fractional": [["Ga", 0.0008, 0.4999, 0.594], ["Ga", 0.1674, 0.8371, 0.5912], ["Ga", 0.0033, 0.0013, 0.5975], ["Ga", 0.1662, 0.3317, 0.5966], ["Ga", 0.3361, 0.6739, 0.5985], ["Ga", 0.3346, 0.1673, 0.5943], ["Ga", 0.5002, 0.4999, 0.5893], ["Ga", 0.666, 0.8366, 0.5983], ["Ga", 0.5013, 0.0034, 0.5958], ["Ga", 0.6696, 0.3325, 0.5952], ["Ga", 0.8364, 0.6685, 0.5953], ["Ga", 0.8301, 0.1635, 0.5978], ["N", 0.1694, 0.6677, 0.5812], ["N", 0.3367, 0.0032, 0.5809], ["N", 0.1673, 0.1681, 0.5814], ["N", 0.3332, 0.5033, 0.5834], ["N", 0.5016, 0.8354, 0.5825], ["N", 0.503, 0.335, 0.5813], ["N", 0.6674, 0.6695, 0.5831], ["N", 0.8341, 0.998, 0.5834], ["N", 0.6676, 0.1666, 0.5814], ["N", 0.8345, 0.502, 0.5817], ["N", 0.9982, 0.835, 0.5807], ["N", 0.9999, 0.3315, 0.5826], ["Ga", 0.1675, 0.6664, 0.5402], ["Ga", 0.335, 0.0009, 0.5399], ["Ga", 0.1658, 0.1663, 0.5406], ["Ga", 0.331, 0.5006, 0.5406], ["Ga", 0.5003, 0.8338, 0.5412], ["Ga", 0.5006, 0.3321, 0.5396], ["Ga", 0.6686, 0.6696, 0.5404], ["Ga", 0.8337, 0.0, 0.5417], ["Ga", 0.6672, 0.1661, 0.5406], ["Ga", 0.8336, 0.5004, 0.5404], ["Ga", 0.9994, 0.8344, 0.54], ["Ga", 0.9992, 0.332, 0.5411], ["N", 0.0, 0.5, 0.5268], ["N", 0.1667, 0.8333, 0.5268], ["N", 0.0, 0.0, 0.5268], ["N", 0.1667, 0.3333, 0.5268], ["N", 0.3333, 0.6667, 0.5268], ["N", 0.3333, 0.1667, 0.5268], ["N", 0.5, 0.5, 0.5268], ["N", 0.6667, 0.8333, 0.5268], ["N", 0.5, 0.0, 0.5268], ["N", 0.6667, 0.3333, 0.5268], ["N", 0.8333, 0.6667, 0.5268], ["N", 0.8333, 0.1667, 0.5268], ["Ga", 0.0, 0.5, 0.4853], ["Ga", 0.1667, 0.8333, 0.4853], ["Ga", 0.0, 0.0, 0.4853], ["Ga", 0.1667, 0.3333, 0.4853], ["Ga", 0.3333, 0.6667, 0.4853], ["Ga", 0.3333, 0.1667, 0.4853], ["Ga", 0.5, 0.5, 0.4853], ["Ga", 0.6667, 0.8333, 0.4853], ["Ga", 0.5, 0.0, 0.4853], ["Ga", 0.6667, 0.3333, 0.4853], ["Ga", 0.8333, 0.6667, 0.4853], ["Ga", 0.8333, 0.1667, 0.4853], ["N", 0.1667, 0.6667, 0.4717], ["N", 0.3333, 1.0, 0.4717], ["N", 0.1667, 0.1667, 0.4717], ["N", 0.3333, 0.5, 0.4717], ["N", 0.5, 0.8333, 0.4717], ["N", 0.5, 0.3333, 0.4717], ["N", 0.6667, 0.6667, 0.4717], ["N", 0.8333, 1.0, 0.4717], ["N", 0.6667, 0.1667, 0.4717], ["N", 0.8333, 0.5, 0.4717], ["N", 0.0, 0.8333, 0.4717], ["N", 1.0, 0.3333, 0.4717], ["Ga", 0.1667, 0.6667, 0.4302], ["Ga", 0.3333, 1.0, 0.4302], ["Ga", 0.1667, 0.1667, 0.4302], ["Ga", 0.3333, 0.5, 0.4302], ["Ga", 0.5, 0.8333, 0.4302], ["Ga", 0.5, 0.3333, 0.4302], ["Ga", 0.6667, 0.6667, 0.4302], ["Ga", 0.8333, 1.0, 0.4302], ["Ga", 0.6667, 0.1667, 0.4302], ["Ga", 0.8333, 0.5, 0.4302], ["Ga", 0.0, 0.8333, 0.4302], ["Ga", 1.0, 0.3333, 0.4302], ["N", 0.0, 0.5, 0.4166], ["N", 0.1667, 0.8333, 0.4166], ["N", 0.0, 0.0, 0.4166], ["N", 0.1667, 0.3333, 0.4166], ["N", 0.3333, 0.6667, 0.4166], ["N", 0.3333, 0.1667, 0.4166], ["N", 0.5, 0.5, 0.4166], ["N", 0.6667, 0.8333, 0.4166], ["N", 0.5, 0.0, 0.4166], ["N", 0.6667, 0.3333, 0.4166], ["N", 0.8333, 0.6667, 0.4166], ["N", 0.8333, 0.1667, 0.4166], ["Ga", 0.0, 0.5, 0.375], ["Ga", 0.1667, 0.8333, 0.375], ["Ga", 0.0, 0.0, 0.375], ["Ga", 0.1667, 0.3333, 0.375], ["Ga", 0.3333, 0.6667, 0.375], ["Ga", 0.3333, 0.1667, 0.375], ["Ga", 0.5, 0.5, 0.375], ["Ga", 0.6667, 0.8333, 0.375], ["Ga", 0.5, 0.0, 0.375], ["Ga", 0.6667, 0.3333, 0.375], ["Ga", 0.8333, 0.6667, 0.375], ["Ga", 0.8333, 0.1667, 0.375], ["N", 0.1667, 0.6667, 0.3614], ["N", 0.3333, 1.0, 0.3614], ["N", 0.1667, 0.1667, 0.3614], ["N", 0.3333, 0.5, 0.3614], ["N", 0.5, 0.8333, 0.3614], ["N", 0.5, 0.3333, 0.3614], ["N", 0.6667, 0.6667, 0.3614], ["N", 0.8333, 1.0, 0.3614], ["N", 0.6667, 0.1667, 0.3614], ["N", 0.8333, 0.5, 0.3614], ["N", 0.0, 0.8333, 0.3614], ["N", 1.0, 0.3333, 0.3614], ["H", 0.3333, 1.0, 0.3398], ["H", 0.1667, 0.1667, 0.3398], ["H", 0.3333, 0.5, 0.3398], ["H", 0.5, 0.8333, 0.3398], ["H", 0.6667, 0.6667, 0.3398], ["H", 0.6667, 0.1667, 0.3398], ["H", 0.8333, 0.5, 0.3398], ["H", 0.0, 0.8333, 0.3398], ["H", 1.0, 0.3333, 0.3398], ["Ga", 0.9999, 0.4941, 0.0001], ["Ga", 0.1657, 0.831, 0.0013], ["Ga", 0.9979, 0.9959, 0.0017], ["Ga", 0.163, 0.3288, 0.9967], ["Ga", 0.3332, 0.6662, 0.9983], ["Ga", 0.3279, 0.1628, 0.9991], ["Ga", 0.4993, 0.5038, 0.998], ["Ga", 0.6675, 0.8321, 0.9989], ["Ga", 0.4987, 0.9975, 0.999], ["Ga", 0.6671, 0.3328, 0.0085], ["Ga", 0.8324, 0.6668, 0.9972], ["Ga", 0.8302, 0.1658, 0.0023], ["N", 0.1663, 0.662, 0.0136], ["N", 0.3334, 0.9986, 0.0135], ["N", 0.163, 0.1654, 0.0139], ["N", 0.329, 0.4963, 0.012], ["N", 0.5002, 0.8321, 0.0132], ["N", 0.4989, 0.335, 0.0127], ["N", 0.6679, 0.6653, 0.0133], ["N", 0.8319, 0.9991, 0.0139], ["N", 0.6618, 0.1634, 0.0155], ["N", 0.8352, 0.5015, 0.0134], ["N", 0.9981, 0.8297, 0.0142], ["N", 0.0002, 0.331, 0.014], ["Ga", 0.1677, 0.6661, 0.0548], ["Ga", 0.3336, 0.9999, 0.0547], ["Ga", 0.1658, 0.1672, 0.0548], ["Ga", 0.3319, 0.4993, 0.0538], ["Ga", 0.5, 0.8328, 0.0544], ["Ga", 0.4973, 0.334, 0.0552], ["Ga", 0.6672, 0.6667, 0.0543], ["Ga", 0.8329, 0.999, 0.0552], ["Ga", 0.6655, 0.164, 0.0565], ["Ga", 0.8362, 0.5034, 0.0555], ["Ga", 0.9996, 0.8327, 0.0551], ["Ga", 0.0015, 0.3335, 0.055], ["N", 0.0, 0.5, 0.0687], ["N", 0.1667, 0.8333, 0.0687], ["N", 0.0, 0.0, 0.0687], ["N", 0.1667, 0.3333, 0.0687], ["N", 0.3333, 0.6667, 0.0687], ["N", 0.3333, 0.1667, 0.0687], ["N", 0.5, 0.5, 0.0687], ["N", 0.6667, 0.8333, 0.0687], ["N", 0.5, 0.0, 0.0687], ["N", 0.6667, 0.3333, 0.0687], ["N", 0.8333, 0.6667, 0.0687], ["N", 0.8333, 0.1667, 0.0687], ["Ga", 0.0, 0.5, 0.1102], ["Ga", 0.1667, 0.8333, 0.1102], ["Ga", 0.0, 0.0, 0.1102], ["Ga", 0.1667, 0.3333, 0.1102], ["Ga", 0.3333, 0.6667, 0.1102], ["Ga", 0.3333, 0.1667, 0.1102], ["Ga", 0.5, 0.5, 0.1102], ["Ga", 0.6667, 0.8333, 0.1102], ["Ga", 0.5, 0.0, 0.1102], ["Ga", 0.6667, 0.3333, 0.1102], ["Ga", 0.8333, 0.6667, 0.1102], ["Ga", 0.8333, 0.1667, 0.1102], ["N", 0.1667, 0.6667, 0.1238], ["N", 0.3333, 1.0, 0.1238], ["N", 0.1667, 0.1667, 0.1238], ["N", 0.3333, 0.5, 0.1238], ["N", 0.5, 0.8333, 0.1238], ["N", 0.5, 0.3333, 0.1238], ["N", 0.6667, 0.6667, 0.1238], ["N", 0.8333, 1.0, 0.1238], ["N", 0.6667, 0.1667, 0.1238], ["N", 0.8333, 0.5, 0.1238], ["N", 0.0, 0.8333, 0.1238], ["N", 1.0, 0.3333, 0.1238], ["Ga", 0.1667, 0.6667, 0.1654], ["Ga", 0.3333, 1.0, 0.1654], ["Ga", 0.1667, 0.1667, 0.1654], ["Ga", 0.3333, 0.5, 0.1654], ["Ga", 0.5, 0.8333, 0.1654], ["Ga", 0.5, 0.3333, 0.1654], ["Ga", 0.6667, 0.6667, 0.1654], ["Ga", 0.8333, 1.0, 0.1654], ["Ga", 0.6667, 0.1667, 0.1654], ["Ga", 0.8333, 0.5, 0.1654], ["Ga", 0.0, 0.8333, 0.1654], ["Ga", 1.0, 0.3333, 0.1654], ["N", 0.0, 0.5, 0.179], ["N", 0.1667, 0.8333, 0.179], ["N", 0.0, 0.0, 0.179], ["N", 0.1667, 0.3333, 0.179], ["N", 0.3333, 0.6667, 0.179], ["N", 0.3333, 0.1667, 0.179], ["N", 0.5, 0.5, 0.179], ["N", 0.6667, 0.8333, 0.179], ["N", 0.5, 0.0, 0.179], ["N", 0.6667, 0.3333, 0.179], ["N", 0.8333, 0.6667, 0.179], ["N", 0.8333, 0.1667, 0.179], ["Ga", 0.0, 0.5, 0.2205], ["Ga", 0.1667, 0.8333, 0.2205], ["Ga", 0.0, 0.0, 0.2205], ["Ga", 0.1667, 0.3333, 0.2205], ["Ga", 0.3333, 0.6667, 0.2205], ["Ga", 0.3333, 0.1667, 0.2205], ["Ga", 0.5, 0.5, 0.2205], ["Ga", 0.6667, 0.8333, 0.2205], ["Ga", 0.5, 0.0, 0.2205], ["Ga", 0.6667, 0.3333, 0.2205], ["Ga", 0.8333, 0.6667, 0.2205], ["Ga", 0.8333, 0.1667, 0.2205], ["N", 0.1667, 0.6667, 0.2341], ["N", 0.3333, 1.0, 0.2341], ["N", 0.1667, 0.1667, 0.2341], ["N", 0.3333, 0.5, 0.2341], ["N", 0.5, 0.8333, 0.2341], ["N", 0.5, 0.3333, 0.2341], ["N", 0.6667, 0.6667, 0.2341], ["N", 0.8333, 1.0, 0.2341], ["N", 0.6667, 0.1667, 0.2341], ["N", 0.8333, 0.5, 0.2341], ["N", 0.0, 0.8333, 0.2341], ["N", 1.0, 0.3333, 0.2341], ["H", 0.3333, 1.0, 0.2557], ["H", 0.1667, 0.1667, 0.2557], ["H", 0.3333, 0.5, 0.2557], ["H", 0.5, 0.8333, 0.2557], ["H", 0.6667, 0.6667, 0.2557], ["H", 0.6667, 0.1667, 0.2557], ["H", 0.8333, 0.5, 0.2557], ["H", 0.0, 0.8333, 0.2557], ["H", 1.0, 0.3333, 0.2557], ["O", 0.5503, 0.8722, 0.9143], ["O", 0.8653, 0.0967, 0.9217], ["O", 0.5192, 0.4621, 0.674], ["Ti", 0.5959, 0.9187, 0.8223], ["Ca", 0.814, 0.1877, 0.879], ["Ti", 0.1255, 0.0144, 0.7899], ["O", 0.7861, 0.4884, 0.716], ["O", 0.2631, 0.275, 0.8605], ["Ti", 0.2691, 0.8081, 0.7624], ["O", 0.5736, 0.5567, 0.7768], ["N", 0.0497, 0.3595, 0.8077], ["O", 0.9619, 0.459, 0.7576], ["Ca", 0.3709, 0.3482, 0.7652], ["Ca", 0.2975, 0.943, 0.833], ["N", 0.5801, 0.4315, 0.8333], ["O", 0.8534, 0.5739, 0.8048], ["O", 0.0215, 0.5157, 0.6332], ["Ti", 0.7299, 0.4035, 0.8232], ["Ti", 0.6081, 0.1038, 0.7772], ["N", 0.3133, 0.1682, 0.9604], ["O", 0.4692, 0.3329, 0.9031], ["Ti", 0.8348, 0.8313, 0.9418], ["O", 0.1589, 0.7991, 0.9631], ["N", 0.6886, 0.1539, 0.7379], ["Ca", 0.1349, 0.9465, 0.7137], ["O", 0.8168, 0.1545, 0.6359], ["O", 0.7969, 0.8016, 0.9049], ["Ca", 0.5161, 0.2092, 0.9369], ["Ca", 0.8323, 0.9857, 0.6709], ["Ca", 0.3802, 0.5586, 0.6782], ["O", 0.5069, 0.0108, 0.635], ["O", 0.6961, 0.8975, 0.731], ["O", 0.7978, 0.3142, 0.6819], ["Ti", 0.0104, 0.6516, 0.9457], ["N", 0.1278, 0.2972, 0.9562], ["O", 0.8038, 0.1874, 0.9649], ["Ti", 0.1536, 0.1396, 0.945], ["Ti", 0.158, 0.6822, 0.6474], ["Ca", 0.9836, 0.3242, 0.6608], ["N", 0.5341, 0.213, 0.6857], ["O", 0.008, 0.3681, 0.9062], ["N", 0.8528, 0.6776, 0.9565], ["Ti", 0.9192, 0.1678, 0.8134], ["Ti", 0.9916, 0.824, 0.6534], ["Ca", 0.6501, 0.552, 0.8827], ["N", 0.5402, 0.7547, 0.8055], ["O", 0.986, 0.1784, 0.85], ["N", 0.7366, 0.0715, 0.7964], ["O", 0.9866, 0.4808, 0.9605], ["Ti", 0.1936, 0.1737, 0.6507], ["N", 0.3361, 0.6993, 0.639], ["N", 0.6822, 0.8388, 0.9587], ["O", 0.1518, 0.8279, 0.63], ["Ti", 0.6778, 0.0361, 0.936], ["Ti", 0.6446, 0.1841, 0.6593], ["O", 0.0389, 0.9053, 0.8295], ["O", 0.5027, 0.5392, 0.9598], ["Ti", 0.5389, 0.5786, 0.8157], ["O", 0.2545, 0.632, 0.7736], ["O", 0.4783, 0.979, 0.807], ["O", 0.1894, 0.8761, 0.788], ["O", 0.3368, 0.1794, 0.6326], ["Ti", 0.1748, 0.3542, 0.8385], ["Ti", 0.9755, 0.7147, 0.8305], ["O", 0.0897, 0.0198, 0.7522], ["Ca", 0.518, 0.7176, 0.7578], ["Ti", 0.3345, 0.1718, 0.8888], ["Ti", 0.9641, 0.2828, 0.94], ["Ca", 0.0178, 0.5586, 0.7146], ["O", 0.1302, 0.7033, 0.8385], ["O", 0.5175, 0.015, 0.9603], ["O", 0.8768, 0.6448, 0.8618], ["O", 0.9332, 0.8503, 0.6864], ["O", 0.0733, 0.7144, 0.6769], ["O", 0.3995, 0.1478, 0.8537], ["Ti", 0.3884, 0.281, 0.831], ["Ti", 0.4374, 0.3188, 0.6988], ["O", 0.1512, 0.4551, 0.6938], ["Ti", 0.5059, 0.6858, 0.9415], ["O", 0.6728, 0.3277, 0.6333], ["O", 0.1718, 0.3208, 0.636], ["O", 0.4666, 0.6178, 0.9046], ["O", 0.6431, 0.8309, 0.6378], ["Ca", 0.0167, 0.5361, 0.8742], ["O", 0.4424, 0.8208, 0.8554], ["N", 0.2944, 0.1664, 0.7997], ["O", 0.1628, 0.7742, 0.7324], ["O", 0.6569, 0.2864, 0.7913], ["O", 0.1196, 0.3121, 0.7503], ["O", 0.5866, 0.6693, 0.8549], ["O", 0.9955, 0.9814, 0.9616], ["O", 0.9854, 0.0727, 0.7952], ["Ca", 0.9361, 0.9633, 0.8699], ["O", 0.6435, 0.0246, 0.6797], ["O", 0.8084, 0.3522, 0.8506], ["O", 0.981, 0.1691, 0.6994], ["N", 0.3469, 0.4464, 0.8158], ["O", 0.0833, 0.6837, 0.9119], ["O", 0.7135, 0.9539, 0.8582], ["Ca", 0.2984, 0.6507, 0.824], ["O", 0.1978, 0.4902, 0.8614], ["Ti", 0.5116, 0.8615, 0.6561], ["Ca", 0.9029, 0.0757, 0.7487], ["Ca", 0.7348, 0.4968, 0.7622], ["Ti", 0.0975, 0.4448, 0.772], ["O", 0.4635, 0.7826, 0.6914], ["Ca", 0.7372, 0.4994, 0.6674], ["Ti", 0.673, 0.2896, 0.7152], ["O", 0.1556, 0.1341, 0.9059], ["O", 0.3576, 0.4232, 0.7195], ["Ti", 0.5608, 0.7934, 0.8772], ["O", 0.3575, 0.6872, 0.9589], ["O", 0.5275, 0.3184, 0.7344], ["O", 0.6697, 0.1639, 0.9147], ["Ca", 0.2566, 0.4087, 0.9023], ["Ca", 0.3272, 0.8521, 0.9287], ["N", 0.4577, 0.915, 0.7507], ["Ti", 0.59, 0.9696, 0.7203], ["Ti", 0.1548, 0.3075, 0.7114], ["O", 0.3535, 0.0432, 0.9074], ["N", 0.2378, 0.194, 0.6896], ["O", 0.842, 0.6819, 0.6346], ["N", 0.0253, 0.0012, 0.6378]]}, "definitions": "The barrier for holes is the channel's valence edge less the insulator's, and that for electrons is the insulator's conduction edge less the channel's. By our own rule, the glass's valence edge passes over one filled level for every 20 anions, which in oxides usually puts it 0.2 to 0.7 eV under the highest, and with nitrogen can put it further. Its conduction edge passes over up to as many empty levels that are spread over fewer than ten atoms.", "run_times": ["r²SCAN and HSE06 on the channel's crystal (4 atoms): 11 s on 16 vCPUs (Intel Xeon).", "melt, quench and vibrations of the glass with PET-MAD, 6 runs (110 atoms): 2,108 to 2,234 s each on 4 vCPUs (AMD EPYC).", "r²SCAN relaxation of the glass in the DFT code, 6 runs (110 atoms): 172 to 1,082 s each on 16 vCPUs (AMD EPYC, Intel Xeon).", "levels of the glass in the DFT code, once with HSE06 and twice with dielectric-dependent PBE0, 6 runs (110 atoms): 370 to 773 s each on 16 vCPUs (AMD EPYC, Intel Xeon).", "melt and quench of the insulator on the channel with PET-MAD, 10 runs (291 atoms): 683 to 1,849 s each on 16 vCPUs (AMD EPYC, Intel Xeon).", "r²SCAN relaxation of the stack in the DFT code, 10 runs (381 atoms): 472 to 1,217 s each on 16 vCPUs (AMD EPYC, Intel Xeon)."]}